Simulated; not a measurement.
{"title": "Selective deposition: binding and first reactions of MoCp₂H₂ [bis(cyclopentadienyl)dihydridomolybdenum] on amorphous SiO₂ with 4.1 OH per nm²", "notation": "A star marks what is bound to the surface. Cp is cyclopentadienyl.", "series": [{"series": "Selective deposition: MoCp₂H₂ [bis(cyclopentadienyl)dihydridomolybdenum] on each surface", "what_changes": "the surface"}, {"series": "Selective deposition: each precursor on amorphous SiO₂ with 4.1 OH per nm²", "what_changes": "the precursor"}], "method": {"slab": "The slab was cut from a glass that the learned potential PET-MAD-S 1.6 quenched from the melt, and that r²SCAN+rVV10 relaxed to zero stress. Its lower part is held, and the cut bonds there are capped with H or OH. That potential chose which silanols to condense, and annealed the top, and r²SCAN+rVV10 then chose among several forms. For this record DFT relaxed all but the 34 held atoms of the slab's 101 (Si₂₉H₁₂O₆₀), in a periodic cell of 12.05 by 12.04 Å at 91° (1.45 nm²) that is 30 Å high.", "dft": "Plane-wave PAW DFT, with a cutoff of 540 eV (around which the plane waves fade out), the Γ point alone, Gaussian smearing of 0.01 eV and a dipole correction. Each gas is one molecule in a box, at the same cutoff. Structures were converged on r²SCAN+rVV10's own forces, to 0.03 eV/Å unless a doubt says otherwise, by our optimiser, in which a learned potential only chooses the next point. Each energy is then a single point with a search for lower electronic states, magnetic ones included. The values in HSE06-D3(BJ), optB88-vdW, rev-vdW-DF2 and ωB97M-V are such single points on r²SCAN+rVV10's structures, and not those methods' own minima or saddles.", "search_for_poses": "Poses of the whole molecule were proposed by the learned potential PET-MAD-S 1.6.0 and another learned potential, from 240 starts and by brief heating. DFT relaxed 7 of the lowest. The bound state is the lowest that stayed whole, of those and of the reactions' own starts, and a lower one may exist.", "search_for_reactions": "The sorts of reaction were chosen by rule, from the molecule's groups and the face's sites. Each was searched with the potential PET-MAD (PET-MAD-S 1.6, learned from r²SCAN without spin), with D3(BJ) added, from many docked starts at a few sites of each kind and from the lowest poses, by climbing from half-made bonds and by driving them. A second search with a learned potential proposed further paths. DFT followed the likeliest paths of the likeliest sorts, going by their tops and by how firmly their products are held. A product is its own path's, and a lower one may lie at another site. A saddle has a negative curvature in DFT, and was followed down on both sides. No barrier was searched for between the gas, the bound state and a path's own start, unless its outcome or doubts say so. A lower path, or another reaction altogether, may exist.", "warnings": "The optimiser's points go through the program's interface for dynamics, which can warn of a trajectory's energy whenever the search jumps to an unrelated structure. A real change of electronic state at a given structure shows against its single point, and is then listed as a doubt.", "states": "All of these are r²SCAN+rVV10's, unless a key names another method. An atom's number is its place in the cell, and a bonded neighbour is any atom within about 1.3 times the sum of the covalent radii, which at a saddle can be a mere contact. Energies count from the surface before the step, with any arriving gas far away. An imaginary wavenumber is from DFT's curvature along a direction that the optimiser's model gave, so its size is a lower limit. A slab's gap and edges are those of the whole thin slab at its k-points, surface states and underside included, so they aren't the material's own. Where a molecule has no bound empty level, its LUMO is a state of its box. The dipole is the whole cell's, and is positive where its positive end is on top. Lists of vibrations hold the other atoms still, and so can give a smaller imaginary one. Positions are those of the molecule and the atoms that hold it, with the vacuum along +z."}, "known_errors": ["This method's transition states missed our check against measurements: r²SCAN+rVV10 put 18 of 19, mostly of small molecules on silicon and metals, lower against the gas than experiments do, and was off by 0.38 eV on average (76% of their mean size, or 3.7 decades in a rate at 250 °C), and rev-vdW-DF2 by 0.30 eV (59%). A second check judged r²SCAN+rVV10's mean errors by pass marks that we fixed beforehand. Its measurements are mostly of small molecules, and its desorptions mostly of weakly bound ones, near 200 K. The 55 free-energy barriers to desorption from metals were 22% off, mostly too high, which passes, but is no better than guessing one value for all (rev-vdW-DF2 was 30% off, mostly too low, and misses). Without Au and Ag r²SCAN+rVV10's error is 32%, which would miss. The 31 on bare oxides and graphite were 18% off, which passes (rev-vdW-DF2 was 29% off, and misses). The 20 prefactors of desorption were 1.5 decades off, mostly too high, which only just passes, but is no better than guessing one value for all. The 16 free-energy barriers to a first reaction on metals were 26% off, mostly too low, which misses (rev-vdW-DF2 was 26% off, mostly too low, and misses). The 14 free-energy barriers to a layer's decomposition on metals were 51% off, mostly too high, which misses, and is no better than guessing one value for all (rev-vdW-DF2 was 50% off, and misses). The worst was four times too high, in a perfect layer that left its fragments no free site, and 3 more layers gave no value. The 10 chances that a precursor reacts at a collision were 4.2 decades off, too high in 8, which misses, and is no better than guessing one value for all (rev-vdW-DF2 was 4.0 decades off, too high in 8, and misses). About half of those references are our estimates from the dose that saturates a face, whereas the calculation is for its best site. The 12 chances that H₂ or CH₄ reacts at a collision with a metal were 1.6 decades off, too high in 12, which passes (rev-vdW-DF2 was 1.0 decades off, too high in 10, and passes). The 43 full layers' densities were 27% off, which misses. On metals the outcome was right for 42 of 43 molecules that react on heating, and 18 of 27 that leave whole, which misses. Another 5 of its slowest cases hadn't ended. No rate was checked for a precursor of Mo, Ru or Hf, on a native oxide, or for any precursor on a layer.", "In r²SCAN+rVV10, 39 bound states moved by 0.02 eV on average (1% of the binding), and by 0.2 eV at most. The tops of 34 fastest reactions moved by 0.11 eV (11% of the barrier): four were lower by 0.1 to 0.5 eV, and three were higher, the worst by 0.8 and 1.2 eV. Once a slower reaction's top fell by 0.5 eV, which made it the fastest. Both searches share their potentials and their rules for sites, so they can miss the same path.", "Outside the rates, energies are electronic ones, extrapolated to no smearing, with no zero-point, thermal or entropy terms and no spin–orbit coupling. They hold for this slab and coverage, and the slab's size wasn't varied for this case.", "The face is one ideal slab, without steps, defects or impurities other than any that its description names, and it carries one such molecule in each cell.", "These are calculated steps on ideal slabs, and no forecast of whether or where a film grows, even where the methods agree. A rule that we built on such steps called 22 of 50 published cases of selective deposition rightly (44%), where always saying “no selectivity” gets 25.", "The SiO₂ slab isn't in its lowest form. The values here count from the slab as it was prepared, unless they say otherwise."], "doubts": ["This is one patch of 1.5 nm² of one glass, whose sites differ from each other and from other patches'. It has strained small rings, and hollows about 5 Å deep."], "binding": {"value": {"quantity": "adsorption energy, which is negative where it binds. With its sign turned it's the barrier to desorption, if none lies in the way of adsorption", "eV": {"r²SCAN+rVV10": -1.25, "HSE06-D3(BJ)": -1.36, "optB88-vdW": -1.42, "rev-vdW-DF2": -1.16, "ωB97M-V": -1.31}, "agreement": "The slab's 5 methods with dispersion agree on the sign, and span 0.26 eV, or 21% of r²SCAN+rVV10's value."}, "relaxed_poses_above_the_lowest_in_r²SCAN+rVV10_eV": "0.00, 0.01, 0.03, 0.03, 0.06, 0.50, 0.56. These are the relaxations' own energies, before any search for a lower magnetic state.", "held_by": "3 dihydrogen bonds between its H and the face's H", "shortest_distances_Å": {"its H to the face's H": 1.71}, "states": {"the surface alone": {"bonded_neighbours_Å": {"H93": "O92 0.96", "H101": "O100 0.96"}, "bader_charges_e": {"H93": 0.61, "H101": 0.62}, "gap_eV": {"r²SCAN+rVV10": 6.22, "HSE06-D3(BJ)": 7.34}, "band_edges_from_the_vacuum_eV": {"r²SCAN+rVV10": {"highest_filled": -8.15, "lowest_empty": -1.93}, "HSE06-D3(BJ)": {"highest_filled": -9.09, "lowest_empty": -1.75}}, "dipole_e_Å": -0.49}, "the free molecule": {"bonded_neighbours_Å": {"Mo102": "H124 1.68, H123 1.68, 10 C at 2.23 to 2.33", "H123": "Mo102 1.68"}, "bader_charges_e": {"Mo102": 1.35, "H123": -0.27}, "homo_lumo_gap_eV": {"r²SCAN+rVV10": 3.4, "HSE06-D3(BJ)": 3.9}}, "the bound molecule": {"bonded_neighbours_Å": {"H93": "O92 0.97", "H101": "O100 0.98", "Mo102": "H124 1.69, H123 1.71, 10 C at 2.23 to 2.35", "H123": "Mo102 1.71"}, "bader_charges_e": {"H93": 0.62, "H101": 0.62, "Mo102": 1.36, "H123": -0.36, "sum over the atoms from the gas": 0.11}, "gap_eV": {"r²SCAN+rVV10": 3.0, "HSE06-D3(BJ)": 3.79}, "dipole_e_Å": -0.12}}, "vibrations": {"method": "r²SCAN+rVV10, harmonic, with imaginary wavenumbers written as negative", "moving_atoms": "C10H12Mo", "zero_point_energy_less_the_reactants_eV": 0.05, "wavenumbers_per_cm": [3266, 3256, 3253, 3250, 3247, 3245, 3241, 3235, 3231, 3230, 1878, 1837, 1455, 1450, 1444, 1444, 1396, 1390, 1376, 1366, 1278, 1277, 1132, 1125, 1089, 1086, 1078, 1067, 1031, 1021, 1013, 1010, 971, 950, 933, 914, 893, 879, 874, 858, 852, 848, 843, 837, 824, 819, 798, 782, 746, 630, 616, 613, 609, 583, 430, 417, 374, 346, 326, 292, 171, 139, 90, 65, 62, 54, 46, 34, 18]}, "positions_Å": "O92 -0.80 0.73 15.80; H93 -0.47 1.56 16.17; O100 -0.96 5.32 15.83; H101 -0.20 4.73 15.99; Mo102 1.82 3.31 17.16; C103 2.28 3.43 19.34; C104 2.45 4.75 18.80; C105 1.17 5.20 18.38; C106 0.23 4.18 18.64; C107 0.90 3.07 19.23; H108 3.06 2.83 19.79; H109 3.37 5.32 18.76; H110 0.96 6.15 17.92; H111 -0.82 4.22 18.41; H112 0.44 2.16 19.58; C113 2.07 1.97 15.30; C114 3.09 2.95 15.21; C115 3.93 2.82 16.34; C116 3.43 1.72 17.12; C117 2.27 1.19 16.48; H118 1.26 1.85 14.60; H119 3.20 3.69 14.43; H120 4.81 3.40 16.56; H121 3.88 1.34 18.02; H122 1.69 0.33 16.77; H123 0.27 3.07 16.49; H124 1.71 4.65 16.13"}, "reactions": [{"sort": "exchange of its H with the face's O–H", "equation": "O–H* + MoCp₂H₂ → O–MoH(C₅H₅)₂* + H₂", "reacting_bonds": {"where_the_path's_search_began": "at an OH bonded to one Si, with that group's own hydrogen, from a start that also touches an OH bonded to one Si", "bonds_to_form": ["H99–H123", "Mo102–O98"], "bonds_to_break": ["O98–H99", "Mo102–H123"], "pairs_that_the_search_drew_together": ["Mo102–O96"]}, "outcome": "One saddle was found on the path. At the path's start a proton had already moved. Driven back in DFT, that crossed a saddle at about -0.83 eV in r²SCAN+rVV10, which isn't clearly above the rest of the path.", "doubts": ["Some of these results are doubtful; see the notes after them."], "reference": "Its energies count from another form of the surface, 0.02 eV below the prepared one in r²SCAN+rVV10, unlike the binding's. A barrier from the bound molecule, and the rates, take each state from its own form of the surface, and the plain difference of the two states' energies is 0.02 eV smaller.", "values": [{"quantity": "barrier, from the bound molecule to the highest saddle", "eV": {"r²SCAN+rVV10": 1.46, "HSE06-D3(BJ)": 1.62, "optB88-vdW": 1.24, "rev-vdW-DF2": 1.37, "ωB97M-V": 1.51}, "agreement": "The slab's 5 methods with dispersion span 0.38 eV, or 26% of r²SCAN+rVV10's value."}, {"quantity": "energy of the highest saddle, from the reactants apart", "eV": {"r²SCAN+rVV10": 0.21, "HSE06-D3(BJ)": 0.25, "optB88-vdW": -0.17, "rev-vdW-DF2": 0.21, "ωB97M-V": 0.2}, "agreement": "The slab's 5 methods with dispersion disagree on the sign, and span 0.42 eV, or 200% of r²SCAN+rVV10's value."}, {"quantity": "reaction energy with all the products on the surface, from the reactants apart", "eV": {"r²SCAN+rVV10": -0.94, "HSE06-D3(BJ)": -0.89, "optB88-vdW": -1.32, "rev-vdW-DF2": -0.92, "ωB97M-V": -1.0}, "agreement": "The slab's 5 methods with dispersion agree on the sign, and span 0.43 eV, or 46% of r²SCAN+rVV10's value."}, {"quantity": "reaction energy with the by-product in the gas, from the reactants apart", "eV": {"r²SCAN+rVV10": -0.87, "HSE06-D3(BJ)": -0.81, "optB88-vdW": -1.23, "rev-vdW-DF2": -0.86, "ωB97M-V": -0.92}, "agreement": "The slab's 5 methods with dispersion agree on the sign, and span 0.42 eV, or 48% of r²SCAN+rVV10's value."}, {"quantity": "desorption energy of the by-product, which includes the surface's relaxation afterwards, with no barrier searched for", "eV": {"r²SCAN+rVV10": 0.06, "HSE06-D3(BJ)": 0.08, "optB88-vdW": 0.08, "rev-vdW-DF2": 0.06, "ωB97M-V": 0.08}, "agreement": "The slab's 5 methods with dispersion agree on the sign, and span 0.02 eV, about a value near zero."}], "states": [{"state": "the path's start", "is": "a minimum", "energy_eV": -0.86, "lengths_Å": {"H99–H123": 1.01, "Mo102–O98": 3.66, "O98–H99": 1.98, "Mo102–H123": 1.73, "Mo102–O96": 4.49}, "bonded_neighbours_Å": {"O96": "Si72 1.58", "O98": "H97 1.13, Si74 1.58", "H99": "Mo102 1.73", "Mo102": "H124 1.67, H123 1.73, H99 1.73, 10 C at 2.28 to 2.35", "H123": "Mo102 1.73"}, "bader_charges_e": {"O96": -1.56, "O98": -1.54, "H99": 0.04, "Mo102": 1.41, "H123": -0.1, "sum over the atoms from the gas": 0.88}, "gap_eV": {"r²SCAN+rVV10": 4.16, "HSE06-D3(BJ)": 5.19}, "dipole_e_Å": 0.28, "other_bonds_since_the_reactants": "H97–O98 and H99–Mo102 formed, and O96–H97 parted"}, {"state": "the saddle", "is": "a saddle", "energy_eV": 0.21, "lengths_Å": {"H99–H123": 0.76, "Mo102–O98": 2.92, "O98–H99": 2.14, "Mo102–H123": 2.48, "Mo102–O96": 4.12}, "angles_deg": {"O98–H99–H123": 149, "Mo102–H123–H99": 89, "H99–O98–Mo102": 59, "H123–Mo102–O98": 62}, "imaginary_wavenumber_per_cm": 393, "bonded_neighbours_Å": {"O96": "H97 1.08, Si72 1.60", "O98": "Si74 1.57", "H99": "H123 0.76", "Mo102": "H124 1.66, 10 C at 2.23 to 2.35", "H123": "H99 0.76"}, "bader_charges_e": {"O96": -1.55, "O98": -1.56, "H99": 0.04, "Mo102": 1.47, "H123": -0.04}, "gap_eV": {"r²SCAN+rVV10": 1.49, "HSE06-D3(BJ)": 2.54}, "dipole_e_Å": 0.16}, {"state": "the path's end", "is": "a minimum", "energy_eV": -0.94, "lengths_Å": {"H99–H123": 0.74, "Mo102–O98": 2.18, "O98–H99": 3.49, "Mo102–H123": 3.83, "Mo102–O96": 3.74}, "bonded_neighbours_Å": {"O96": "H97 1.02, Si72 1.60", "O98": "Si74 1.59, Mo102 2.18", "H99": "H123 0.74", "Mo102": "H124 1.67, O98 2.18, 10 C at 2.22 to 2.40", "H123": "H99 0.74"}, "bader_charges_e": {"O96": -1.53, "O98": -1.51, "H99": -0.01, "Mo102": 1.52, "H123": 0.01}, "gap_eV": {"r²SCAN+rVV10": 2.55, "HSE06-D3(BJ)": 3.6}, "dipole_e_Å": -0.03}, {"state": "the surface after the step", "is": "a minimum", "lengths_Å": {"Mo102–O98": 2.18, "Mo102–O96": 3.74}, "bonded_neighbours_Å": {"O96": "H97 1.02, Si72 1.60", "O98": "Si74 1.59, Mo102 2.18", "Mo102": "H124 1.67, O98 2.18, 10 C at 2.22 to 2.40"}, "bader_charges_e": {"O96": -1.53, "O98": -1.51, "Mo102": 1.52}, "gap_eV": {"r²SCAN+rVV10": 2.55, "HSE06-D3(BJ)": 3.6}, "band_edges_from_the_vacuum_eV": {"r²SCAN+rVV10": {"highest_filled": -4.35, "lowest_empty": -1.79}, "HSE06-D3(BJ)": {"highest_filled": -4.92, "lowest_empty": -1.32}}, "dipole_e_Å": -0.03}, {"state": "the leaving gas", "is": "a molecule of H₂", "lengths_Å": {"H99–H123": 0.74}, "bonded_neighbours_Å": {"H99": "H123 0.74", "H123": "H99 0.74"}, "bader_charges_e": {"H99": 0.0, "H123": 0.0}, "homo_lumo_gap_eV": {"r²SCAN+rVV10": 10.91, "HSE06-D3(BJ)": 11.49}}], "vibrations_at_its_top": {"method": "r²SCAN+rVV10, harmonic, with imaginary wavenumbers written as negative", "moving_atoms": "C10H13MoO", "zero_point_energy_less_the_reactants_eV": -0.06, "wavenumbers_per_cm": [4140, 3270, 3263, 3257, 3251, 3248, 3243, 3236, 3226, 3222, 3211, 1943, 1455, 1454, 1441, 1439, 1383, 1382, 1371, 1360, 1276, 1273, 1128, 1127, 1088, 1082, 1076, 1061, 1028, 1017, 1015, 1007, 971, 954, 949, 931, 905, 895, 868, 860, 855, 853, 849, 843, 836, 834, 812, 789, 775, 634, 616, 615, 607, 589, 489, 428, 422, 417, 411, 363, 351, 326, 305, 289, 257, 193, 169, 89, 86, 70, 67, 52, 37, 29, -422]}, "positions_Å": {"the saddle": "Si72 8.28 6.31 14.72; Si74 7.36 1.97 14.89; O96 8.53 4.98 15.56; H97 7.90 4.14 15.78; O98 7.21 2.98 16.09; H99 5.74 1.91 17.22; Mo102 4.69 4.25 16.86; C103 4.75 4.37 19.19; C104 6.09 4.32 18.74; C105 6.35 5.44 17.91; C106 5.14 6.20 17.84; C107 4.14 5.53 18.61; H108 4.27 3.65 19.83; H109 6.77 3.50 18.90; H110 7.29 5.67 17.43; H111 5.04 7.14 17.33; H112 3.13 5.87 18.80; C113 4.83 4.66 14.61; C114 4.14 3.42 14.75; C115 2.93 3.63 15.44; C116 2.86 5.01 15.80; C117 4.03 5.65 15.26; H118 5.75 4.81 14.08; H119 4.51 2.46 14.44; H120 2.19 2.88 15.67; H121 2.03 5.49 16.30; H122 4.24 6.70 15.28; H123 5.03 1.87 17.48; H124 3.58 3.23 17.57", "the surface after the step": "Si72 8.30 6.38 14.74; Si74 7.30 1.99 14.85; O96 8.53 5.05 15.60; H97 7.88 4.28 15.74; O98 7.04 3.07 15.98; Mo102 5.15 3.89 16.69; C103 5.54 3.17 18.87; C104 6.66 3.96 18.52; C105 6.24 5.27 18.20; C106 4.82 5.30 18.38; C107 4.38 3.99 18.78; H108 5.56 2.13 19.15; H109 7.66 3.58 18.40; H110 6.87 6.08 17.88; H111 4.20 6.17 18.27; H112 3.37 3.71 19.05; C113 4.92 4.61 14.45; C114 4.22 3.38 14.70; C115 3.16 3.65 15.62; C116 3.25 5.02 15.96; C117 4.33 5.61 15.24; H118 5.78 4.73 13.82; H119 4.41 2.43 14.23; H120 2.41 2.95 15.95; H121 2.60 5.54 16.64; H122 4.69 6.62 15.32; H124 4.83 2.26 16.84"}, "notes_on_the_results": {"doubts": ["As the surface before the step was relaxed, O98–H99 formed, so it may differ from its description."]}}, {"sort": "exchange of its C₅H₅ with the face's O–H", "equation": "O–H* + MoCp₂H₂ → O–MoH₂(C₅H₅)* + CpH", "reacting_bonds": {"where_the_path's_search_began": "at an OH bonded to one Si, with that group's own hydrogen", "bonds_to_form": ["H99–C115", "Mo102–O98"], "bonds_to_break": ["O98–H99"], "bonds_free_to_break_or_stay": ["Mo102–C113", "Mo102–C114", "Mo102–C115", "Mo102–C116", "Mo102–C117"]}, "outcome": "Two saddles were found on the path. DFT relaxed another start at this site to a minimum with the by-product still adsorbed, and that gives the products on the surface. No way to it was joined.", "reference": "Its energies count from another form of the surface, 0.02 eV below the prepared one in r²SCAN+rVV10, unlike the binding's. A barrier from the bound molecule, and the rates, take each state from its own form of the surface, and the plain difference of the two states' energies is 0.02 eV smaller.", "values": [{"quantity": "barrier, from the bound molecule to the highest saddle", "eV": {"r²SCAN+rVV10": 1.29, "HSE06-D3(BJ)": 1.45, "optB88-vdW": 1.08, "rev-vdW-DF2": 1.17, "ωB97M-V": 1.56}, "agreement": "The slab's 5 methods with dispersion span 0.48 eV, or 37% of r²SCAN+rVV10's value."}, {"quantity": "energy of the highest saddle, from the reactants apart", "eV": {"r²SCAN+rVV10": 0.04, "HSE06-D3(BJ)": 0.09, "optB88-vdW": -0.34, "rev-vdW-DF2": 0.01, "ωB97M-V": 0.25}, "agreement": "The slab's 5 methods with dispersion disagree on the sign, and span 0.59 eV, about a value near zero."}, {"quantity": "reaction energy with all the products on the surface, from the reactants apart", "eV": {"r²SCAN+rVV10": -0.57, "HSE06-D3(BJ)": -0.5, "optB88-vdW": -0.9, "rev-vdW-DF2": -0.56, "ωB97M-V": -0.4}, "agreement": "The slab's 5 methods with dispersion agree on the sign, and span 0.50 eV, or 88% of r²SCAN+rVV10's value."}, {"quantity": "reaction energy with the by-product in the gas, from the reactants apart", "eV": {"r²SCAN+rVV10": 1.22, "HSE06-D3(BJ)": 1.17, "optB88-vdW": 0.87, "rev-vdW-DF2": 1.17, "ωB97M-V": 1.22}, "agreement": "The slab's 5 methods with dispersion agree on the sign, and span 0.35 eV, or 29% of r²SCAN+rVV10's value."}, {"quantity": "desorption energy of the by-product, which includes the surface's relaxation afterwards, with no barrier searched for", "eV": {"r²SCAN+rVV10": 1.79, "HSE06-D3(BJ)": 1.67, "optB88-vdW": 1.76, "rev-vdW-DF2": 1.73, "ωB97M-V": 1.61}, "agreement": "The slab's 5 methods with dispersion agree on the sign, and span 0.18 eV, or 10% of r²SCAN+rVV10's value."}], "notes": ["Where two minima follow each other on the path, the saddle between them wasn't located. They can differ in conformation or in bonding."], "states": [{"state": "saddle 2", "is": "a saddle", "energy_eV": 0.04, "lengths_Å": {"H99–C115": 1.11, "Mo102–O98": 3.1, "O98–H99": 2.21, "Mo102–C113": 2.34, "Mo102–C114": 2.27, "Mo102–C115": 2.5, "Mo102–C116": 2.22, "Mo102–C117": 2.3}, "angles_deg": {"O98–H99–C115": 147, "Mo102–C115–H99": 81, "H99–O98–Mo102": 55, "C113–Mo102–O98": 127, "C114–Mo102–O98": 96, "C115–Mo102–O98": 69, "C116–Mo102–O98": 81, "C117–Mo102–O98": 118}, "imaginary_wavenumber_per_cm": 97, "bonded_neighbours_Å": {"O98": "Si74 1.57", "H99": "C115 1.11", "Mo102": "H123 1.65, H124 1.69, 10 C at 2.22 to 2.50", "C113": "H118 1.08, C114 1.41, C117 1.41, Mo102 2.34", "C114": "H119 1.08, C113 1.41, C115 1.50, Mo102 2.27", "C115": "H120 1.10, H99 1.11, C114 1.50, C116 1.51, Mo102 2.50", "C116": "H121 1.08, C117 1.42, C115 1.51, Mo102 2.22", "C117": "H122 1.08, C113 1.41, C116 1.42, Mo102 2.30"}, "bader_charges_e": {"O98": -1.56, "H99": 0.07, "Mo102": 1.47, "C113": -0.07, "C114": -0.15, "C115": -0.02, "C116": -0.19, "C117": -0.1}, "gap_eV": {"r²SCAN+rVV10": 2.6, "HSE06-D3(BJ)": 3.49}, "dipole_e_Å": 0.09}, {"state": "the surface after the step", "is": "a minimum", "lengths_Å": {"Mo102–O98": 1.95}, "bonded_neighbours_Å": {"O98": "Si74 1.62, Mo102 1.95", "Mo102": "H123 1.66, H124 1.67, O98 1.95, C107 2.16, C106 2.21, C103 2.22, C105 2.36, C104 2.37"}, "bader_charges_e": {"O98": -1.46, "Mo102": 1.49}, "gap_eV": {"r²SCAN+rVV10": 2.17, "HSE06-D3(BJ)": 3.33}, "band_edges_from_the_vacuum_eV": {"r²SCAN+rVV10": {"highest_filled": -4.97, "lowest_empty": -2.8}, "HSE06-D3(BJ)": {"highest_filled": -5.63, "lowest_empty": -2.3}}, "dipole_e_Å": -0.61}, {"state": "the products together on the surface", "bonded_neighbours_Å": {"O98": "Si74 1.58, Mo102 2.22", "H99": "C115 1.09", "Mo102": "H124 1.65, H123 1.69, O98 2.22, 9 C at 2.25 to 2.38", "C113": "H118 1.08, C117 1.42, C114 1.43, Mo102 2.25", "C114": "H119 1.08, C113 1.43, C115 1.52, Mo102 2.28", "C115": "H99 1.09, H120 1.10, C116 1.52, C114 1.52", "C116": "H121 1.08, C117 1.42, C115 1.52, Mo102 2.31", "C117": "H122 1.08, C113 1.42, C116 1.42, Mo102 2.29"}, "bader_charges_e": {"O98": -1.52, "H99": 0.02, "Mo102": 1.57, "C113": -0.14, "C114": -0.18, "C115": 0.09, "C116": -0.14, "C117": -0.11}, "gap_eV": {"r²SCAN+rVV10": 3.3, "HSE06-D3(BJ)": 4.19}, "dipole_e_Å": -0.06}]}], "rates": {"about": "Rates are by transition-state theory, from each named method's energies on r²SCAN+rVV10's structures, with a value for each temperature. The spread is the range of the methods' logarithms. rev-vdW-DF2 and optB88-vdW are close kin, so their agreement shows little. Gases are ideal, with their translation, rigid rotation, symmetry number and spin. Calculated vibrations are r²SCAN+rVV10's harmonic ones, of the whole molecule and of the surface's light atoms that it engages. A small imaginary one counts as real, and any under 50 cm⁻¹ is raised to that. Estimated vibrations come from a rule of ours, which turns a gas's rigid motions into soft vibrations and is fitted to calculated ones, so their prefactors are only typical ones. On 919 calculated states, most of them outside that fit, it misses the free energy's thermal part by 12% on average (about 13-fold in a rate at 280 °C), and by far more with bulky ligands, so it's shifted to match a like calculated state where there is one. Every site is taken to cover 0.2 nm², to match the calculated one, to ignore its neighbours and to trap each molecule that strikes it while it's empty. Desorption follows from that by detailed balance. “At once” marks a constant over kT/h, about 10¹³ s⁻¹, where this theory fails and no spread is given. A reaction's rate is how fast an unreacted site is converted for good, if that were its only reaction. A product can fall back until its by-product leaves, or until a further step uses it up, which is assumed to take a second. Only the time that a site spends unreacted is counted, so a rate can exceed that step's. The rate includes the wait for a molecule, so it can't exceed the collisions, and methods that all reach that limit may still differ on the barrier. Tunnelling, other conformers and a weakly bound molecule's free gliding are left out, so the spread isn't the whole error. These are single steps on an ideal face, and not rates of growth.", "celsius": [150, 250, 350, 450], "gas_pressure_Pa": 10, "log10_collisions_with_a_site_per_second": [4.2, 4.2, 4.1, 4.1], "the_whole_molecule": {"vibrations": "calculated", "entropy_of_adsorption_J_per_mol_K_at_250_C_and_1_bar": -179, "desorption": {"log10_prefactor_per_second_at_250_C": 17.3, "arrhenius_activation_energy_eV_at_250_C": {"r²SCAN+rVV10": 1.12, "rev-vdW-DF2": 1.03, "optB88-vdW": 1.29, "HSE06-D3(BJ)": 1.24, "ωB97M-V": 1.19}, "log10_rate_constant_per_second": {"r²SCAN+rVV10": [3.9, 6.5, 8.2, 9.4], "rev-vdW-DF2": [5.0, 7.4, 9.0, 10.1], "optB88-vdW": [1.9, 4.9, 6.9, 8.3], "HSE06-D3(BJ)": [2.5, 5.4, 7.3, 8.6], "ωB97M-V": [3.2, 5.9, 7.7, 9.0], "spread": [3.1, 2.5, 2.1, 1.8]}}, "log10_share_of_sites_taken_if_it_did_not_react": {"r²SCAN+rVV10": [-0.2, -2.3, -4.0, -5.3], "rev-vdW-DF2": [-0.8, -3.2, -4.8, -6.0], "optB88-vdW": [0.0, -0.8, -2.7, -4.2], "HSE06-D3(BJ)": [0.0, -1.2, -3.1, -4.5], "ωB97M-V": [0.0, -1.7, -3.5, -4.9], "spread": [0.8, 2.4, 2.1, 1.8]}}, "reactions": [{"equation": "O–H* + MoCp₂H₂ → O–MoH(C₅H₅)₂* + H₂", "vibrations": "calculated", "over_its_transition_state_from_the_bound_molecule": {"log10_prefactor_per_second_at_250_C": 13.0, "arrhenius_activation_energy_eV_at_250_C": {"r²SCAN+rVV10": 1.39, "rev-vdW-DF2": 1.3, "optB88-vdW": 1.17, "HSE06-D3(BJ)": 1.55, "ωB97M-V": 1.45}, "log10_rate_constant_per_second": {"r²SCAN+rVV10": [-3.6, -0.4, 1.7, 3.3], "rev-vdW-DF2": [-2.5, 0.5, 2.5, 4.0], "optB88-vdW": [-1.0, 1.7, 3.5, 4.8], "HSE06-D3(BJ)": [-5.5, -1.9, 0.5, 2.2], "ωB97M-V": [-4.2, -1.0, 1.3, 2.9], "spread": [4.5, 3.6, 3.0, 2.6]}}, "log10_reverse_rate_constant_per_second": {"r²SCAN+rVV10": [-2.9, -0.3, 1.5, 2.8], "rev-vdW-DF2": [-2.7, -0.1, 1.6, 2.9], "optB88-vdW": [-2.8, -0.2, 1.5, 2.8], "HSE06-D3(BJ)": [-2.8, -0.2, 1.5, 2.8], "ωB97M-V": [-3.5, -0.8, 1.1, 2.4], "spread": [0.8, 0.7, 0.5, 0.5]}, "desorption_of_its_by_product": {"log10_prefactor_per_second_at_250_C": 12.3, "log10_rate_constant_per_second": {"r²SCAN+rVV10": [12.6, 12.6, 12.5, 12.5], "rev-vdW-DF2": [12.6, 12.6, 12.5, 12.5], "optB88-vdW": [12.4, 12.4, 12.3, 12.3], "HSE06-D3(BJ)": [12.5, 12.4, 12.4, 12.4], "ωB97M-V": [12.4, 12.4, 12.4, 12.3], "spread": [0.2, 0.2, 0.2, 0.2]}}, "log10_chance_that_a_colliding_molecule_reacts_before_it_leaves": {"r²SCAN+rVV10": [-7.5, -6.9, -6.5, -6.1], "rev-vdW-DF2": [-7.5, -6.9, -6.5, -6.1], "optB88-vdW": [-2.9, -3.2, -3.4, -3.4], "HSE06-D3(BJ)": [-8.0, -7.3, -6.8, -6.4], "ωB97M-V": [-7.4, -6.8, -6.4, -6.1], "spread": [5.1, 4.1, 3.4, 3.0]}, "log10_rate_per_site_per_second_if_it_were_the_only_reaction": {"r²SCAN+rVV10": [-3.8, -2.7, -2.3, -2.0], "rev-vdW-DF2": [-3.3, -2.7, -2.3, -2.0], "optB88-vdW": [-1.0, 0.9, 0.8, 0.7], "HSE06-D3(BJ)": [-5.5, -3.2, -2.7, -2.3], "ωB97M-V": [-4.3, -2.7, -2.3, -2.0], "spread": [4.5, 4.1, 3.5, 3.0]}}, {"equation": "O–H* + MoCp₂H₂ → O–MoH₂(C₅H₅)* + CpH", "note": "By r²SCAN+rVV10 at 150 °C its product mostly falls back, so its rate rests on the assumed further step, and would be higher if that is quicker.", "vibrations": "calculated and estimated", "over_its_transition_state_from_the_bound_molecule": {"log10_prefactor_per_second_at_250_C": 13.0, "log10_rate_constant_per_second": {"r²SCAN+rVV10": [-0.9, 1.7, 3.6, 4.9], "rev-vdW-DF2": [0.5, 2.9, 4.5, 5.7], "optB88-vdW": [1.6, 3.8, 5.3, 6.3], "HSE06-D3(BJ)": [-2.9, 0.1, 2.2, 3.7], "ωB97M-V": [-4.1, -0.9, 1.4, 3.0], "spread": [5.7, 4.7, 3.9, 3.3]}}, "log10_rate_per_site_per_second_if_it_were_the_only_reaction": {"r²SCAN+rVV10": [-9.7, -8.5, -6.7, -5.4], "rev-vdW-DF2": [-9.4, -8.1, -6.3, -5.0], "optB88-vdW": [-7.6, -5.2, -3.8, -2.9], "HSE06-D3(BJ)": [-11.6, -8.1, -6.3, -5.0], "ωB97M-V": [-12.0, -8.5, -6.6, -5.3], "spread": [4.4, 3.3, 2.9, 2.5]}}]}, "run_times": ["placing of the adsorbate's starts, by geometry alone: 6 s on 4 vCPUs (AMD EPYC).", "relaxations with a learned potential, and not DFT, 2 runs (124 atoms): 2 to 41 s each on one shared H100.", "anneals by molecular dynamics, and relaxations with a learned potential, and not DFT, 4 runs (113 to 124 atoms): 20 to 81 s each on one shared H100.", "search for poses with the learned potential PET-MAD-S 1.6.0 and D3 (124 atoms): 1,481 s on 16 vCPUs (AMD EPYC).", "r²SCAN+rVV10 relaxation, with the learned potential PET-MAD choosing the steps, 19 runs (101 to 124 atoms): 36 to 556 s each on 16 vCPUs (AMD EPYC, Intel Xeon).", "r²SCAN+rVV10 single point, with a search for lower electronic states, 28 runs (101 to 124 atoms): 40 to 228 s each on 16 vCPUs (AMD EPYC, Intel Xeon).", "r²SCAN+rVV10 relaxation of a molecule in the DFT code, with the learned potential PET-MAD choosing the steps, 5 runs (2 to 23 atoms): 20 to 298 s each on 8 vCPUs (AMD EPYC, Intel Xeon).", "r²SCAN+rVV10 single point of a molecule in the DFT code, with a search for lower electronic states, 4 runs (2 to 23 atoms): 22 to 86 s each on 8 vCPUs (AMD EPYC, Intel Xeon).", "search for the step's paths with the learned potential PET-MAD and D3(BJ), 2 runs (124 atoms): 8,070 to 9,940 s each on 16 vCPUs (AMD EPYC).", "first guesses at the step's saddles with the learned potential PET-MAD and D3(BJ), 2 runs (124 atoms): 638 to 656 s each on 16 vCPUs (AMD EPYC).", "searches for saddles and their ends with a learned potential, and not DFT, 6 runs (124 atoms): 20 to 555 s each on one shared H100.", "turning groups about their bonds, with no energies, 2 runs: 3 s each on 4 vCPUs (AMD EPYC).", "checks of the proposed structures with the learned potential PET-MAD and D3(BJ), 2 runs (124 atoms): 832 to 854 s each on 8 vCPUs (AMD EPYC).", "r²SCAN+rVV10 search for saddles and their ends in the DFT code, with the learned potential PET-MAD choosing the steps, 4 runs (124 atoms): 783 to 8,145 s each on 16 vCPUs (AMD EPYC, Intel Xeon).", "rev-vdW-DF2 single point of a molecule in the DFT code, with a search for lower electronic states, 4 runs (2 to 23 atoms): 15 to 53 s each on 8 vCPUs (AMD EPYC, Intel Xeon).", "optB88-vdW single point of a molecule in the DFT code, with a search for lower electronic states, 4 runs (2 to 23 atoms): 14 to 50 s each on 8 vCPUs (AMD EPYC, Intel Xeon).", "HSE06-D3(BJ) single point of a molecule in the DFT code, with a search for lower electronic states (23 atoms): 8 s on one H200.", "ωB97M-V single point of a molecule in the DFT code, with a search for lower electronic states (23 atoms): 16 s on one H200.", "HSE06-D3(BJ) single point of a molecule in the DFT code, with a search for lower electronic states, 3 runs (2 to 11 atoms): 21 to 51 s each on 8 vCPUs (AMD EPYC, Intel Xeon).", "ωB97M-V single point of a molecule in the DFT code, with a search for lower electronic states, 3 runs (2 to 11 atoms): 64 to 172 s each on 8 vCPUs (Intel Xeon).", "rev-vdW-DF2 single point, with a search for lower electronic states, 5 runs (101 to 124 atoms): 30 to 69 s each on 16 vCPUs (AMD EPYC).", "optB88-vdW single point, with a search for lower electronic states, 5 runs (101 to 124 atoms): 28 to 65 s each on 16 vCPUs (AMD EPYC, Intel Xeon).", "HSE06-D3(BJ) single point, with a search for lower electronic states, 4 runs (101 to 124 atoms): 11 to 16 s each on one H200.", "ωB97M-V single point, with a search for lower electronic states, 4 runs (101 to 124 atoms): 22 to 32 s each on one H200.", "rev-vdW-DF2 single points on 4 structures in the DFT code, with a search for lower electronic states (124 atoms): 344 s on 16 vCPUs (Intel Xeon).", "optB88-vdW single points on 4 structures in the DFT code, with a search for lower electronic states (124 atoms): 322 s on 16 vCPUs (Intel Xeon).", "HSE06-D3(BJ) single points on 4 structures in the DFT code, with a search for lower electronic states (124 atoms): 54 s on one H200.", "ωB97M-V single points on 4 structures in the DFT code, with a search for lower electronic states (124 atoms): 139 s on one H200.", "rev-vdW-DF2 single points on 5 structures in the DFT code, with a search for lower electronic states, 2 runs (124 atoms): 195 to 344 s each on 16 vCPUs (AMD EPYC).", "optB88-vdW single points on 5 structures in the DFT code, with a search for lower electronic states, 2 runs (124 atoms): 243 to 323 s each on 16 vCPUs (AMD EPYC, Intel Xeon).", "HSE06-D3(BJ) single points on 5 structures in the DFT code, with a search for lower electronic states, 2 runs (124 atoms): 58 s each on one H200.", "ωB97M-V single points on 5 structures in the DFT code, with a search for lower electronic states, 2 runs (124 atoms): 166 to 169 s each on one H200.", "r²SCAN+rVV10 force constants by finite differences in the DFT code, 12 runs (101 to 124 atoms): 103 to 2,175 s each on 16 vCPUs (AMD EPYC, Intel Xeon).", "r²SCAN+rVV10 force constants by finite differences in the DFT code, 2 runs (2 to 23 atoms): 48 to 1,501 s each on 8 vCPUs (Intel Xeon).", "HSE06-D3(BJ) single point, with a search for lower electronic states (124 atoms): 383 s on 16 vCPUs (AMD EPYC).", "ωB97M-V single point, with a search for lower electronic states (124 atoms): 484 s on 16 vCPUs (AMD EPYC)."]}